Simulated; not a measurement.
{"formula": "Ba8PtAs2", "space_group": "C2/m", "property": "plasma frequency and Fermi velocity", "method": {"name": "r²SCAN", "program": "The DFT code and BoltzTraP2 26.3.1", "known_error": "In our tests on 28 metals, its plasma frequencies missed the measured ones by 13% in the median and were mostly too high, most of all in the magnets Fe and FeSn, at 1.7 and 2.6 times the measured."}, "notes": ["BoltzTraP2 interpolated the bands from 320 irreducible k-points. The sums over the Fermi surface are at 300 K, without spin–orbit coupling. The plasma frequency is Drude's, unscreened. All electrons are taken to have one mean free path λ, which isn't calculated. Correlations that make electrons heavier are left out.", "These are the figures of the magnetic order that is given, and can change much with that order.", "The remaining notes are on the crystal's structure and ground state.", "r²SCAN can give a metal moments that are too large, or that the real one lacks, and can choose the wrong order."], "values": {"plasma_frequency_eV": 1.3, "rms_fermi_velocity_1e5_m_per_s": 2.07, "resistivity_times_mean_free_path_1e-16_ohm_m2": 65.2, "lowest_plasma_frequency_eV": 1.0, "highest_plasma_frequency_eV": 1.56, "resistivity_times_mean_free_path_along_best_axis_1e-16_ohm_m2": 48.5, "resistivity_times_mean_free_path_along_worst_axis_1e-16_ohm_m2": 99.4, "spin_polarisation_of_current_percent": 28}, "structure": {"cell": {"a": 13.892, "b": 9.972, "c": 8.122, "beta": 108.05}, "sites": [["Ba", "4i", 0.1344, 0, 0.7484], ["Ba", "4i", 0.4338, 0, 0.2611], ["Ba", "8j", 0.1495, 0.2091, 0.2447], ["Pt", "2a", 0, 0, 0], ["As", "4i", 0.3048, 0, 0.5323]], "relaxed_in": "r²SCAN", "starting_structure": "a calculated one from the Alexandria database"}, "ground_state": {"method": "r²SCAN", "program": "dft", "energy_above_hull_meV_per_atom": 77, "magnetic_order": "ferromagnetic", "kind_of_order_is_decided_in_this_method": false}, "notes_on_the_results": {"notes": ["The plasma frequency is 1.56 eV along a, 1.27 along b and 1.00 normal to the ab plane, with a root mean square of 1.30.", "The resistivity times λ is 48.5 × 10⁻¹⁶ Ω m² at 3° from a, 65.4 along b and 99.4 at 3° from the normal to the ab plane, with a harmonic mean of 65.2.", "The mean plasma frequency is 1.04 eV for the majority spin and 0.78 eV for the minority spin, which add in squares. In these sums the two spins have 0.43 and 0.30 states per eV and atom, with root-mean-square velocities of 2.16 and 1.94 × 10⁵ m/s. With one relaxation time, the current's spin polarisation is 28%, in favour of the majority spin."]}, "run_times": {"this_property": ["r²SCAN single point with band energies, 5 runs (11 atoms, 175 k-points, spin-polarised): from 71 s (bands at 46 k-points) to 2.7 min (bands at 320 k-points) on 16 vCPUs, summing to 9.5 min.", "BoltzTraP2, band interpolation and Boltzmann transport, 3 runs (11 atoms, 12 bands): from 2 s (46 irreducible k-points) to 3 s (320 irreducible k-points) on 4 vCPUs (AMD EPYC), summing to 7 s.", "Together these used 2.5 vCPU-hours."]}}